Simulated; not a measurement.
{"formula": "K4CaPu3O12", "space_group": "Im-3m", "property": "orbital make-up of the electronic states", "method": {"name": "r²SCAN+U (U = 1 eV on Pu), with Löwdin's projections of the states", "program": "dft", "known_error": "We haven't tested it with a U on an f shell, and without a U another choice of orbitals often changes a share by 10 to 60% of itself, and typically moves a centre by 0.1 eV, or by 0.3 for an early metal's d and 0.7 for a metal's p."}, "notes": ["The DFT code projects the states on free atoms' orbitals, made orthogonal by Löwdin's method, and our own script averages over energy, so counts and shares are approximate.", "A shell's centre is the mean energy of the middle 80% of its filled states, over all its element's atoms, and its marks are the means around their 10% and 90% points. Its count includes its share of the bonds, so a formally empty shell has one too.", "What a shell has below the lowest energy that is counted, as in the 2s bands of N, O and F, is left out, so its count can be short.", "Energies are from the valence-band top, and states are counted down to −12 eV, or −17 for K 3p. A shell may have gaps between its marks, so its centre is a mean and needn't be a level. Weight in a distant band can pull a mark far out, and the centre too.", "The U lowers the filled states of the shell that it acts on and raises the empty ones, so these figures depend on its size.", "In reality the 5f states of Pu are much changed by spin–orbit coupling and by correlation, which are left out, so their figures are only a rough guide.", "The shares of the highest filled and the lowest empty state are means over any states that are degenerate with them. Those within 0.3 eV can differ, since a flatter band nearby can outweigh that state.", "The rest of the states lies in shells that aren't named, such as most elements' outer s, or in no orbital, as between the atoms. Most metals' empty p shells aren't projected on, so their neighbours' counts and shares take in part of that weight.", "The empty d shell of Ca is projected on for the shares, and not for the counts.", "The d shells of Ca and Pu are wide enough to take in part of the neighbours' states, so their weight in the filled states can be too high.", "The remaining notes are on the crystal's structure and ground state.", "r²SCAN+U can choose the wrong magnetic order, or give one to a crystal that really has none."], "caution": "The crystal's structure or ground state is in some doubt; see the notes after the results.", "structure": {"cell": {"a": 8.516}, "sites": [["K", "8c", 0.25, 0.25, 0.25], ["Ca", "2a", 0, 0, 0], ["Pu", "6b", 0, 0.5, 0.5], ["O", "12d", 0.25, 0, 0.5], ["O", "12e", 0.275, 0, 0]], "relaxed_in": "r²SCAN+U (U = 1 eV on Pu)", "starting_structure": "a calculated one from the Alexandria database"}, "values": {"filled_shells": {"K 3p": {"electrons_per_atom": 6.0, "centre_eV": -12.52, "lower_mark_eV": -12.6, "upper_mark_eV": -12.5}, "Pu 6d": {"electrons_per_atom": 1.6, "centre_eV": -3.74, "lower_mark_eV": -4.4, "upper_mark_eV": -2.5}, "Pu 5f": {"electrons_per_atom": 4.7, "centre_eV": -2.22, "lower_mark_eV": -3.5, "upper_mark_eV": -0.7}, "O 2p": {"electrons_per_atom": 4.6, "centre_eV": -2.78, "lower_mark_eV": -4.2, "upper_mark_eV": -1.2}}, "shares_within_0.3_eV_of_the_valence_band_top_percent": {"Pu 5f": 50, "O 2p": 46, "Pu 6d": 1, "the rest": 3}, "shares_within_0.3_eV_of_the_conduction_band_bottom_percent": {"Pu 5f": 78, "O 2p": 17, "Pu 6d": 1, "the rest": 4}, "shares_of_the_highest_filled_state_percent": {"O 2p": 53, "Pu 5f": 45, "the rest": 2}, "shares_of_the_lowest_empty_state_percent": {"Pu 5f": 80, "O 2p": 15, "the rest": 5}, "other_spins_edge_below_the_valence_band_top_eV": 0.89, "other_spins_edge_above_the_conduction_band_bottom_eV": 1.02, "top_and_bottom_have_opposite_spins": false}, "ground_state": {"method": "r²SCAN+U", "program": "dft", "energy_above_hull_meV_per_atom": 0, "magnetic_order": "ferromagnetic"}, "notes_on_the_results": {"notes": ["The highest energy at which K 3p holds most of the states is −12.42 eV, and the next band begins 7.30 eV above that.", "The remaining notes are on the crystal's structure and ground state.", "The ground state's moments on plutonium are the spins alone, without the orbital moments that spin–orbit coupling brings. The real moments on plutonium, and their order, may be quite different, or they may vanish.", "An order of the f orbitals shifts atoms by up to 0.09 Å, which is averaged out in the structure that is given.", "The electrons with a U may settle in several states, and this is the lowest that a search found in this cell."]}, "run_times": {"this_property": ["r²SCAN+U single point with density of states, 2 runs (20 atoms, 5×5×5 k-mesh, 9×9×9 k-mesh for the density of states, spin-polarised): 59 to 61 s each on 16 vCPUs (AMD EPYC).", "Of these, the runs added for the analysis of the shells (methods run: r²SCAN+U) used 16 vCPU-minutes.", "Of these, the runs added for the analysis of the band edges (methods run: r²SCAN+U) used 16 vCPU-minutes.", "A calculation may also rest on runs that weren't added for it."]}}